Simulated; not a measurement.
{"formula": "Ca4Y2Al7Cr2SiO24", "space_group": "P1", "property": "magnetic ground state among collinear orders", "method": {"name": "r²SCAN+U (U = 1 eV on Cr)", "program": "dft", "known_error": "On oxides and halides with a U in our tests, it told rightly whether a magnet has a net moment or is an antiferromagnet in 158 of 184, missed measured ordered moments by 0.3 μB on average, and gave an order to 10 of 11 that really have none. Its competing phases and elements may have used any of our builds. Put on one zero, their energies agreed within 0.13 meV per atom in nine of ten, but about one magnetic run in fifty ended in another state."}, "notes": ["The moments are spins alone, and a site's is that within a sphere whose radius is about 0.4 of its atom's shortest bond.", "A label such as Cr1 counts that element's sites, in the structure's order."], "caution": "Some of these results are doubtful; see the notes after them.", "structure": {"cell": {"a": 10.398, "b": 10.424, "c": 10.414, "alpha": 109.45, "beta": 109.16, "gamma": 109.63}, "sites": [["Ca", "1a", 0, 0, 0], ["Ca", "1a", 0.0011, 0.1284, 0.3816], ["Ca", "1a", 0.2517, 0.6374, 0.1346], ["Ca", "1a", 0.502, 0.1358, 0.887], ["Ca", "1a", 0.5051, 0.5087, 0.0113], ["Ca", "1a", 0.7493, 0.253, 0.5012], ["Ca", "1a", 0.8753, 0.5098, 0.1331], ["Ca", "1a", 0.8785, 0.0033, 0.6361], ["Y", "1a", 0.255, 0.7632, 0.5122], ["Y", "1a", 0.376, 0.2501, 0.3794], ["Y", "1a", 0.3787, 0.762, 0.8812], ["Y", "1a", 0.7522, 0.6273, 0.6273], ["Al", "1a", 0.0012, 0.5088, 0.5111], ["Al", "1a", 0.0014, 0.6353, 0.8857], ["Al", "1a", 0.1242, 0.88, 0.2537], ["Al", "1a", 0.1303, 0.8843, 0.7582], ["Al", "1a", 0.2532, 0.1279, 0.6268], ["Al", "1a", 0.2538, 0.2523, 0.003], ["Al", "1a", 0.3745, 0.0062, 0.1301], ["Al", "1a", 0.3777, 0.5092, 0.6306], ["Al", "1a", 0.4981, 0.0043, 0.5042], ["Al", "1a", 0.5041, 0.6306, 0.3836], ["Al", "1a", 0.6267, 0.3799, 0.2568], ["Al", "1a", 0.6265, 0.884, 0.7577], ["Al", "1a", 0.7454, 0.1314, 0.1297], ["Al", "1a", 0.874, 0.2512, 0.8815], ["Cr", "1a", 0.1233, 0.3785, 0.2524], ["Cr", "1a", 0.1258, 0.3794, 0.7579], ["Cr", "1a", 0.6262, 0.379, 0.7564], ["Cr", "1a", 0.6275, 0.882, 0.2609], ["Si", "1a", 0.7522, 0.7569, 0.0064], ["Si", "1a", 0.8779, 0.7554, 0.3843], ["O", "1a", 0.004, 0.7758, 0.8269], ["O", "1a", 0.0176, 0.3682, 0.5668], ["O", "1a", 0.0225, 0.7697, 0.3467], ["O", "1a", 0.028, 0.3931, 0.0786], ["O", "1a", 0.0453, 0.6858, 0.0779], ["O", "1a", 0.0533, 0.4994, 0.3615], ["O", "1a", 0.1122, 0.061, 0.8534], ["O", "1a", 0.1176, 0.1933, 0.6476], ["O", "1a", 0.1418, 0.5768, 0.8677], ["O", "1a", 0.1488, 0.7022, 0.6587], ["O", "1a", 0.2057, 0.0793, 0.4327], ["O", "1a", 0.2098, 0.2708, 0.1598], ["O", "1a", 0.2248, 0.9985, 0.1767], ["O", "1a", 0.229, 0.3655, 0.4341], ["O", "1a", 0.2346, 0.3933, 0.9455], ["O", "1a", 0.244, 0.9788, 0.672], ["O", "1a", 0.3018, 0.8633, 0.359], ["O", "1a", 0.3052, 0.5756, 0.339], ["O", "1a", 0.3205, 0.9561, 0.935], ["O", "1a", 0.3227, 0.5009, 0.7733], ["O", "1a", 0.4256, 0.7021, 0.6743], ["O", "1a", 0.43, 0.863, 0.136], ["O", "1a", 0.4475, 0.2875, 0.7692], ["O", "1a", 0.4499, 0.3074, 0.0639], ["O", "1a", 0.51, 0.9581, 0.6529], ["O", "1a", 0.5117, 0.6857, 0.2409], ["O", "1a", 0.5238, 0.1999, 0.2725], ["O", "1a", 0.5267, 0.4616, 0.6353], ["O", "1a", 0.5417, 0.1988, 0.5542], ["O", "1a", 0.543, 0.4769, 0.3747], ["O", "1a", 0.6067, 0.9767, 0.9377], ["O", "1a", 0.6182, 0.7687, 0.0559], ["O", "1a", 0.6407, 0.9914, 0.4489], ["O", "1a", 0.6448, 0.7758, 0.5803], ["O", "1a", 0.7126, 0.2878, 0.1468], ["O", "1a", 0.7115, 0.5755, 0.958], ["O", "1a", 0.7292, 0.3057, 0.8711], ["O", "1a", 0.7344, 0.5761, 0.2554], ["O", "1a", 0.7353, 0.7894, 0.8597], ["O", "1a", 0.744, 0.0727, 0.2712], ["O", "1a", 0.8048, 0.4818, 0.7406], ["O", "1a", 0.8078, 0.465, 0.459], ["O", "1a", 0.822, 0.0603, 0.8415], ["O", "1a", 0.8301, 0.8888, 0.3751], ["O", "1a", 0.9286, 0.7922, 0.5653], ["O", "1a", 0.9317, 0.8871, 0.1487], ["O", "1a", 0.9344, 0.2697, 0.7442], ["O", "1a", 0.9497, 0.1964, 0.1807]], "relaxed_in": "r²SCAN+U (U = 1 eV on Cr)", "starting_structure": "a calculated one from the Materials Project"}, "values": {"magnetic_order": "ferromagnetic", "kind_of_order_is_decided_in_this_method": false, "net_moment_μB_per_formula_unit": 3.0, "magnetisation_T": 0.08, "site_moments_μB": {"Cr1": 1.07, "Cr2": 1.06, "Cr3": 1.69, "Cr4": 1.68, "O2": -0.04, "O8": -0.04, "O12": -0.03, "O15": -0.05, "O18": -0.04, "O23": -0.04, "O33": -0.03, "O48": -0.06}, "list_of_orders": [{"order": "parallel spins", "energy_meV_per_magnetic_atom": 0}, {"order": "spins opposed in none of the Cr1–Cr2 pairs at 5.16 Å, all of the Cr2–Cr4 pairs at 5.19 Å, none of the Cr2–Cr3 pairs at 5.21 Å, none of the Cr2–Cr4 pairs at 5.25 Å and none of the Cr1–Cr2 pairs at 5.25 Å", "energy_meV_per_magnetic_atom": 0.9}, {"order": "spins opposed in none of the Cr1–Cr2 pairs at 5.16 Å, none of the Cr2–Cr4 pairs at 5.19 Å, none of the Cr2–Cr3 pairs at 5.21 Å, all of the Cr2–Cr4 pairs at 5.25 Å and none of the Cr1–Cr2 pairs at 5.25 Å", "energy_meV_per_magnetic_atom": 1.1}, {"order": "spins opposed in all of the Cr1–Cr2 pairs at 5.16 Å, none of the Cr2–Cr4 pairs at 5.19 Å, none of the Cr2–Cr3 pairs at 5.21 Å, all of the Cr2–Cr4 pairs at 5.25 Å and none of the Cr1–Cr2 pairs at 5.25 Å", "energy_meV_per_magnetic_atom": 2.1}]}, "ground_state": {"method": "r²SCAN+U", "program": "dft", "energy_above_hull_meV_per_atom": 49}, "notes_on_the_results": {"notes": ["By their coarse meshes of k-points, the list's energies can be several meV off.", "The magnetic order is undecided, since the lowest states are too close to rank with confidence. One of them has opposed spins and no net moment, and the values are for another.", "This is the lowest state found from 40 collinear starts. The list's distances and energies, per Cr, are from rougher runs with fewer k-points, on the structure relaxed from parallel spins. With the full k-points, and relaxed only where that promised a gain, the best other state lies 0.9 meV per Cr higher. In the rougher runs, an opposed order at +3.0 meV per Cr has a gap in r²SCAN+U that is 0.12 eV wider than parallel spins'. The list leaves out further states, from +1.1 up.", "The electrons with a U may settle in several states, and this is the lowest that a search found in this cell.", "In our tests on oxides of tetravalent or pentavalent Cr, so narrow a gap in r²SCAN with a U was typically a quarter of HSE06's. So it may be several times too narrow, though the only one that we could set against measurement was too wide."]}}